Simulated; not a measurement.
{"formula": "Tl2PbInBr6", "space_group": "R3", "property": "refractive index and optical absorption", "method": {"name": "r²SCAN+rVV10 by independent particles, moved to HSE06's gap, without excitons, local fields, phonons or spin–orbit coupling", "program": "dft", "known_error": "We have no test on magnets, and in our tests on 54 other crystals with direct gaps over 1.2 eV, it missed the refractive index measured below the gap by 3% on average."}, "notes": ["Spin–orbit coupling, which is left out, may change the gap and this spectrum.", "The onsets share the error of HSE06's gap. We have no test on such magnets, and in our tests on 44 magnetic insulators of 3d metals HSE06 missed the measured gap by 0.7 eV on average.", "The remaining notes are on the crystal's structure and ground state.", "Without spin–orbit coupling, the gap in r²SCAN+rVV10 of a compound of Pb, Bi or Po can be far wider than the real one, as it is in PbTe and Bi₂Te₃.", "r²SCAN+rVV10 can choose the wrong magnetic order, or give one to a crystal that really has none."], "caution": "Some of these results are doubtful; see the notes after them.", "values": {"refractive_index_at_long_wavelengths": 3.87, "electronic_permittivity": 15.0, "refractive_index_at_589_nm": 2.17, "refractive_index_at_589_nm_by_polarisation": {"across c": 2.16, "along c": 2.19}, "birefringence_at_long_wavelengths": 0.26, "birefringence_at_589_nm": 0.063, "abbe_number": null, "onset_of_direct_absorption_at_1_per_μm_eV": 0.65, "onset_above_band_gap_eV": 0.2, "onset_of_direct_absorption_at_10_per_μm_eV": 0.65, "direct_absorption_at_589_nm_per_μm": 0, "efficiency_of_an_ideal_solar_cell_0.5_μm_thick_by_direct_absorption_percent": 6.2}, "structure": {"cell": {"a": 7.94, "c": 19.695}, "sites": [["Tl", "3a", 0, 0, 0], ["Tl", "3a", 0, 0, 0.4998], ["Pb", "3a", 0, 0, 0.2166], ["In", "3a", 0, 0, 0.7162], ["Br", "9b", 0.0743, 0.3333, 0.792], ["Br", "9b", 0.0826, 0.73, 0.295]], "relaxed_in": "r²SCAN+rVV10", "starting_structure": "a calculated one from the Alexandria database"}, "ground_state": {"method": "r²SCAN+rVV10", "program": "dft", "energy_above_hull_meV_per_atom": 100, "magnetic_order": "antiferromagnetic"}, "notes_on_the_results": {"notes": ["Every transition is moved up by 0.37 eV, which makes the least direct gap 0.65 eV, as in HSE06. The band gap in HSE06 is 0.46 eV, and without phonons nothing is absorbed between the two.", "The transition across r²SCAN+rVV10's least direct gap is allowed: its Kane energy 2|p|²/m is 1.59 eV, as a mean over polarisations (2.2 across c and 0.38 along c).", "Up to 8 eV, the mean ε₂, smoothed by 0.1 eV, has peaks of 40 at 0.7 eV, 3.8 at 2.7 eV and 8.0 at 5.6 eV.", "The mean index rises by 0.8767 from 656 to 486 nm, for an Abbe number of 1.3, which doesn't count, since the crystal absorbs at or near those wavelengths.", "Sunlight (AM1.5G) offers 66.8 mA/cm² above the band gap of 0.46 eV, of which a film 500 nm thick on a mirror, with no reflection at its front, absorbs 35.5 by direct transitions. With only the radiative loss of a perfect absorber with that gap, a film's efficiency would be 6.2%. That is as uncertain as the absorption near the edge.", "The shift exceeds the gap that it corrects, so the strength of the absorption near the edge is uncertain. Where that absorption is strong, the index is uncertain too, even at long wavelengths. In a magnet one shift for all transitions is crude, and those within an ion's own shell, which colour many such crystals, are missing. Its magnetic order, with its orbitals, has less symmetry than the given structure, and so adds to any difference between polarisations. Domains, or warmth, would average that part out. With Tl and Pb, spin–orbit coupling could lower the edge by anything from almost nothing to about 1.2 eV, and no value from this spectrum is corrected for that.", "The order of its spins splits polarisations that the given structure makes alike, so the spread of the onsets is unsure, and the birefringence may owe something to that order."]}, "run_times": {"this_property": ["HSE06 single point with band energies, 2 runs (20 atoms, 12 k-points, spin-polarised): 4.9 min (bands at 7 k-points) and 6.1 min (bands at 9 k-points) on 32 vCPUs (Intel Xeon).", "r²SCAN+rVV10 single point with independent-particle optics (20 atoms, 200 k-points, 217 bands, k·p interpolation between the k-points, spin-polarised): 18 min on 16 vCPUs (Intel Xeon).", "r²SCAN+rVV10 single point with independent-particle optics (20 atoms, 200 k-points, 1 k-point for the optics, 27 empty bands, spin-polarised): 11 min on 16 vCPUs (Intel Xeon).", "Together these used 14 vCPU-hours."]}}